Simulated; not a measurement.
{"formula": "RbDy(SO4)2", "space_group": "Pnna", "property": "lattice thermal conductivity", "of": {"temperature_K": 600}, "method": {"name": "the phonons' Boltzmann equation with three-phonon, four-phonon and isotope scattering, and wave-like tunnelling between branches, on forces from r²SCAN", "program": "Our DFT code, phono3py 4.13 and FourPhonon 1.3, with our own scripts for the force constants", "known_error": "In our test of r²SCAN near 300 K on 7 crystals with such strongly damped phonons, it was typically a factor of 1.4 from the measured value, and mostly too low."}, "notes": ["The crystal is taken as perfectly ordered, and any mixing of its elements on one kind of site, as in a solid solution, would usually lower the conductivity, and greatly if their masses differ widely.", "The conductivity is a mean over directions, for the perfect lattice as it is at 0 K, whether or not that survives to this temperature.", "The force constants were fitted to the forces in 36 randomly displaced supercells, with Born charges found by perturbation theory in our DFT code with r²SCAN.", "The strongest bonds set the cubic forces' share, which says little of a loosely held atom.", "The carriers' medians are weighted by the heat that each mode carries, and that of the free path needn't be the product of the other two. These medians follow whichever modes still carry the heat, so more scattering can raise them.", "The carriers' speed along a direction is only its part that way, and the figures that name no direction are of the mean.", "Branches are counted from the lowest at each wavevector.", "The phonons' mesh has 105 wavevectors, and a listed mode's share of the heat is that of all its equivalent wavevectors together. The modes nearest Γ also stand for the longer waves that the mesh misses, so their shares, and those of the lowest frequencies, depend on the mesh. The four-phonon rates are sampled at random, so the lifetime and share of a mode that is scattered mostly that way can be far off.", "Tunnelling between branches is in the conductivity, and is left out of the shares of the heat and of the medians.", "The 4f levels of Dy, which scatter phonons and hold heat in a real crystal, are left out.", "Wavevectors q are in the reciprocal axes of the conventional cell.", "Our tests of these vibrations against measurement had no crystal with a partly filled 4f shell in the core.", "The remaining notes are on the crystal's structure and ground state.", "Dy is calculated as trivalent, with its 4f electrons held in the core, so their moment and levels are left out. Its PAW file is pslibrary's, regenerated with an added f projector that was set by agreement with VASP.", "The gap in r²SCAN is usually too narrow, but the 4f levels that are left out, above all Pr's and Tb's, can really lie inside a wide gap, and make the real one narrower still."], "caution": "Some of these results are doubtful; see the notes after them.", "structure": {"cell": {"a": 9.452, "b": 13.152, "c": 5.303}, "sites": [["Rb", "4d", 0.0778, 0.25, 0.25], ["Dy", "4c", 0.25, 0, 0.6722], ["S", "8e", 0.086, 0.5845, 0.2645], ["O", "8e", 0.0655, 0.1124, 0.7819], ["O", "8e", 0.1011, 0.0234, 0.3125], ["O", "8e", 0.153, 0.6017, 0.5126], ["O", "8e", 0.1572, 0.6446, 0.0641]], "relaxed_in": "r²SCAN", "starting_structure": "a calculated one from the Materials Project"}, "values": {"conductivity_W_per_m_K": 1.1, "conductivity_by_axis_W_per_m_K": {"a": 1.2, "b": 0.48, "c": 1.5}, "isotopically_pure_conductivity_W_per_m_K": 1.1, "conductivity_in_100_nm_grains_W_per_m_K": 0.99, "conductivity_by_axis_within_one_100_nm_grain_W_per_m_K": {"a": 1.1, "b": 0.46, "c": 1.4}, "frequency_below_which_heat_is_carried_in_100_nm_grains_cm-1": {"50%": 49, "90%": 165}, "percent_of_heat_by_the_lowest_three_branches_in_100_nm_grains": 45, "lattice_thermal_diffusivity_mm2_per_s": 0.41, "isochoric_heat_capacity_MJ_per_m3_K": 2.6, "heat_carriers": {"median_free_path_nm": 7.7, "median_speed_km_per_s": 2.0, "median_lifetime_ps": 3.7, "percent_of_heat_capacity_that_carries_half_the_heat": 0.89}, "heat_carriers_along_the_best_direction": {"median_speed_km_per_s": 1.9, "median_lifetime_ps": 3.5, "percent_of_heat_capacity_that_carries_half_the_heat": 0.55}, "heat_carriers_along_the_worst_direction": {"median_speed_km_per_s": 1.3, "median_lifetime_ps": 4.6, "percent_of_heat_capacity_that_carries_half_the_heat": 0.31}, "frequency_below_which_heat_is_carried_cm-1": {"50%": 48, "90%": 153}, "percent_of_heat_by_frequency_cm-1": {"0 to 50": 54, "50 to 100": 33, "100 to 150": 4, "150 to 200": 3, "200 to 250": 2, "250 to 300": 0, "300 to 350": 0, "350 to 400": 0, "400 to 450": 0, "over 450": 5}, "percent_of_heat_by_branch": {"1": 17, "2": 19, "3": 11, "4": 10, "5": 14, "6": 3, "7 to 144": 27}, "modes_that_carry_the_most_heat": [{"branch": 4, "at": "q = (0, 0, 1/7)", "equivalent_wavevectors": 2, "frequency_cm-1": 44, "speed_km_per_s": 4.4, "lifetime_ps": 7.1, "percent_of_heat": 4.9}, {"branch": 5, "at": "q = (1/5, 0, 1/7)", "equivalent_wavevectors": 4, "frequency_cm-1": 55, "speed_km_per_s": 4.0, "lifetime_ps": 4.2, "percent_of_heat": 3.6}, {"branch": 5, "at": "q = (0, 1/3, 1/7)", "equivalent_wavevectors": 4, "frequency_cm-1": 48, "speed_km_per_s": 3.9, "lifetime_ps": 4.0, "percent_of_heat": 3.5}, {"branch": 3, "at": "q = (1/5, 0, 0)", "equivalent_wavevectors": 2, "frequency_cm-1": 31, "speed_km_per_s": 4.3, "lifetime_ps": 6.7, "percent_of_heat": 3.1}, {"branch": 5, "at": "q = (1/5, 1/3, 0)", "equivalent_wavevectors": 4, "frequency_cm-1": 37, "speed_km_per_s": 3.3, "lifetime_ps": 4.7, "percent_of_heat": 2.9}, {"branch": 2, "at": "q = (1/5, 1/3, 1/7)", "equivalent_wavevectors": 8, "frequency_cm-1": 34, "speed_km_per_s": 2.3, "lifetime_ps": 5.0, "percent_of_heat": 2.6}, {"branch": 2, "at": "q = (1/5, 0, 0)", "equivalent_wavevectors": 2, "frequency_cm-1": 23, "speed_km_per_s": 3.1, "lifetime_ps": 11, "percent_of_heat": 2.6}, {"branch": 5, "at": "q = (1/5, 1/3, 1/7)", "equivalent_wavevectors": 8, "frequency_cm-1": 57, "speed_km_per_s": 3.0, "lifetime_ps": 2.9, "percent_of_heat": 2.6}], "heat_capacity_weighted_anharmonic_linewidth_percent_of_frequency": 4.9, "that_linewidth_without_four_phonon_scattering_percent": 3.1, "cubic_forces_at_classical_thermal_displacements_percent_of_harmonic": 19, "four_phonon_percent_of_heat_carrying_phonons_scattering": 18, "tunnelling_percent_of_conductivity": 34}, "ground_state": {"method": "r²SCAN", "program": "our DFT code", "energy_above_hull_meV_per_atom": 0, "magnetic_order_without_4f_moments": "none"}, "notes_on_the_results": {"notes": ["The conductivity would be 19% higher without four-phonon scattering, and unchanged in the relaxation-time approximation.", "Our own correction for the longest sound waves, which phono3py's mesh samples poorly, gives 10% of the conductivity.", "The grains' walls are taken to scatter every phonon. The conductivity in grains includes 0.36 W/(m K) of tunnelling, which was calculated again with the walls' scattering added to the modes' widths. The values by axis within one grain include tunnelling.", "Tunnelling isn't calculated again for the mean values without four-phonon scattering and with one isotope of each element, but is held at 0.36 W/(m K).", "By the fitted force constants, the lowest optical mode at Γ is 31 cm⁻¹, moving the atoms mostly along a, with 46% of its kinetic energy on Dy, 35% on O and 17% on S; and the lowest mode of the waves that double the cell, at q = (0, 1/2, 0), is 20 cm⁻¹, moving the atoms mostly along a, with 40% of its kinetic energy on Dy, 31% on O, 15% on S and 14% on Rb. Under 40 cm⁻¹ the fit can be off by tens of cm⁻¹, and can hide a weak instability. A mode can be low because its atoms are heavy, so these shares needn't show which atom is held most loosely.", "At 600 K its phonons are strongly damped. Heat then also shifts their frequencies, which is left out, and can change the value by a third or more.", "A separate calculation of its harmonic spectrum, by frozen waves, found no imaginary mode at its own wavevectors.", "The remaining notes are on the crystal's structure and ground state.", "Learned potentials relaxed some other structures of this formula and put them higher, and DFT didn't calculate them, so one may still be lower."]}, "run_times": {"this_property": ["Drawing of randomly displaced supercells: 3 s on 4 vCPUs (AMD EPYC).", "Our DFT code, r²SCAN single point, 40 runs: from 13 s (144 atoms, 2 k-points) to 77 s (240 atoms, 4 k-points) on 16 vCPUs, summing to 20 min.", "Our DFT code, r²SCAN DFPT permittivity and Born charges with their ground state (48 atoms, 16 k-points): 6.0 min on 16 vCPUs (Intel Xeon).", "phono3py and FourPhonon, phonon Boltzmann transport with three-phonon scattering and randomly sampled four-phonon processes, after a fit of force constants to given forces (48 atoms, 105 three-phonon q-points): 9.8 min on 16 vCPUs (Intel Xeon).", "Together these used 9.5 vCPU-hours."]}}